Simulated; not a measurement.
{"formula": "In2Ge2O7", "space_group": "C2/m", "property": "relaxed structure and formation energy", "method": {"name": "r²SCAN", "program": "dft", "known_error": "On oxides and halides in our tests, it missed measured formation enthalpies by 0.07 eV per atom and volumes by 1% on average. Its competing phases and elements may have used one too. Put on one zero, their energies agreed within 0.13 meV per atom in nine of ten, but about one magnetic run in fifty ended in another state."}, "notes": ["A learned potential took the relaxation's first steps, and DFT finished it. No distortion of lower symmetry was looked for, except any that an order of spins or orbitals brings, so the crystal may be unstable against one.", "The hull is built from a list of measured and predicted phases of these elements, in the same method. Most of those were relaxed by a learned potential and then loosely by DFT, which in a few left the potential's cell as it was.", "A label such as O1 counts that element's sites, in the structure's order.", "The formation energy is relative to tetragonal In, diamond Ge and O₂ molecules.", "The gap in r²SCAN is typically 20 to 30% too narrow, by our tests."], "structure": {"cell": {"a": 6.701, "b": 8.823, "c": 4.944, "beta": 102.48}, "sites": [["In", "4g", 0, 0.3072, 0], ["Ge", "4i", 0.2338, 0, 0.407], ["O", "2c", 0, 0, 0.5], ["O", "4i", 0.4087, 0, 0.7269], ["O", "8j", 0.2399, 0.1654, 0.2116]], "relaxed_in": "r²SCAN", "before_relaxation": {"source": "a measured one from the Crystallography Open Database", "space_group": "C2/m", "cell": {"a": 6.647, "b": 8.773, "c": 4.918, "beta": 102.5}, "sites": [["In", "4g", 0, 0.3071, 0], ["Ge", "4i", 0.2325, 0, 0.4075], ["O", "2c", 0, 0, 0.5], ["O", "4i", 0.4084, 0, 0.7282], ["O", "8j", 0.2391, 0.1658, 0.2121]]}}, "values": {"formation_energy_eV_per_atom": -1.837, "energy_above_hull_meV_per_atom": 0, "cohesive_energy_eV_per_atom": 4.79, "band_gap_eV": 2.75, "gap_is_direct": true, "least_direct_gap_eV": 2.75, "density_g_per_cm3": 5.66, "volume_Å3_per_atom": 12.97, "magnetic_order": "none", "dimensions_of_bonding": 3, "is_polar": false, "nearest_neighbours_Å": {"Ge–O": 1.73, "In–O": 2.13}, "neighbours": {"In": "6 O (2 at 2.13, 2 at 2.18 and 2 at 2.23 Å)", "Ge": "4 O (1 at 1.73, 1 at 1.75 and 2 at 1.76 Å) [GeO₄ tetrahedron, angles 103 to 114°]", "O1": "2 Ge at 1.73 Å (180° apart)", "O2": "1 Ge at 1.75 Å and 2 In at 2.18 Å", "O3": "1 Ge at 1.76 Å and 2 In at 2.13 and 2.23 Å"}, "shortest_distances_of_other_pairs_Å": {"In–In": 3.4, "In–Ge": 3.42, "Ge–Ge": 3.45}, "lowest_mixture_of_other_formulas": [{"formula": "GeO2", "space_group": "P4_2/mnm", "share_of_atoms": 0.545, "formation_energy_eV_per_atom": -1.818, "structure_is_from": "the Materials Project"}, {"formula": "In2O3", "space_group": "Ia-3", "share_of_atoms": 0.455, "formation_energy_eV_per_atom": -1.851, "structure_is_from": "the Materials Project"}], "energy_above_that_mixture_meV_per_atom": -5}, "measured": ["Measured at 300 K: a = 6.647 Å, b = 8.773 Å, c = 4.918 Å and β = 102.50° (Zeitschrift für Kristallographie - New Crystal Structures 216, 191, 2001; COD 8100988). The relaxed volume is 1.9% larger. In the measured cell, the relaxed fractional coordinates put every atom within 0.01 Å of its measured place.", "Measured: band gap 4.43 eV.", "Measured: volume 12.73 Å³/atom (300 K, diffraction)."], "notes_on_the_results": {"notes": ["Through its 6 O, In shares edges with 3 In, and corners with 6 Ge. Through its 4 O, Ge shares corners with 6 In and 1 Ge (Ge–O–Ge 180°).", "Another structure of this formula, one from the Materials Project in space group Fd-3m, lies 4 meV per atom below the crystal, which counts as a tie, and its volume is about 19% smaller.", "The relaxed crystal is itself among the listed phases, one from the Materials Project, and the Materials Project or the COD lists a sample in its space group.", "No moments survive from a start with parallel spins.", "The band gap is direct, at Γ."]}, "run_times": {"relaxation_and_ground_state": ["r²SCAN single point, 2 runs (11 atoms): 4 s (75 k-points, spin-polarised) and 5 s (288 k-points) on 16 vCPUs (AMD EPYC).", "r²SCAN relaxation (11 atoms, 75 k-points, 6 steps): 7 s on 4 vCPUs (AMD EPYC 9R45).", "r²SCAN single point with band energies, 2 runs (11 atoms, 75 k-points): 4 s (bands at 6 k-points) and 27 s (bands at 114 k-points) on 4 vCPUs (AMD EPYC).", "Together these used 4.9 vCPU-minutes."]}}